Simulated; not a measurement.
{"formula": "Y2Si2O7", "space_group": "P2_1/m", "property": "vacancy", "of": {"defect": "Si vacancy", "site": ["Si", "2e", 0.7131, 0.25, 0.1326], "charge": 0}, "method": {"name": "r²SCAN supercell, relaxed in a fixed cell", "program": "dft", "known_error": "In 25 pure metals the vacancy's energy was 0.3 eV from the measured one on average and up to 1.1 eV off, and five vacancies other than O's in compounds with a gap were 0.2 to 1.1 eV too low; no alloy or metallic compound was checked, and of magnetic compounds only two oxides, whose O vacancies were 0.3 and 0.9 eV too high."}, "notes": ["Those differ slightly, which adds to the error of any difference between the runs, and can by itself fail a check.", "It is in a supercell of 88 atoms that repeats every 10.4 Å.", "In the compound the chemical potential of Si is at most its element's, and wherever it is lower, the vacancy costs less by as much.", "Only the neutral defect was calculated, though in a crystal with a gap a charged one may cost less.", "An element's sites are numbered in the order in which the structure lists them.", "The remaining notes are on the crystal's structure and ground state.", "A real form can lie above another if it is made at high pressure or temperature. DFT can also misrank two forms, as r²SCAN puts rutile above anatase, and hcp Co above bcc.", "The gap in r²SCAN is typically 20 to 30% too narrow, by our tests."], "caution": "Some of these results are doubtful; see the notes after them.", "structure": {"cell": {"a": 5.039, "b": 8.074, "c": 7.342, "beta": 108.82}, "sites": [["Y", "4f", 0.2296, 0.0079, 0.2521], ["Si", "2e", 0.1532, 0.25, 0.5732], ["Si", "2e", 0.7131, 0.25, 0.1326], ["O", "2e", 0.4279, 0.25, 0.1856], ["O", "2e", 0.9288, 0.25, 0.6872], ["O", "2e", 0.9897, 0.25, 0.3354], ["O", "4f", 0.2173, 0.5847, 0.9663], ["O", "4f", 0.3305, 0.0805, 0.5934]], "relaxed_in": "r²SCAN", "starting_structure": "a calculated one from the Materials Project"}, "values": {"formation_energy_with_its_atom_put_in_its_element_eV": 12.41, "element_as": "Si (space group Fd-3m)", "change_of_net_moment_muB": 0.0}, "ground_state": {"method": "r²SCAN", "program": "dft", "energy_above_hull_meV_per_atom": 6, "magnetic_order": "none"}, "notes_on_the_results": {"notes": ["Of the sites that DFT relaxed, the cheapest is Si2. With no atom moved, it would take 18.36 eV in a run without spin, and perhaps far less with spin.", "Relaxing moves the nearest atoms: 4 O by between 0.71 Å inwards and 0.13 Å outwards. That counts only the distance from the site, and the whole move is up to 1.69 Å. The distances that shorten by 0.4 Å or more, to under 3.6 Å, are 2 O–O from 2.70 to 1.45 Å, 1 O–Y from 4.00 to 3.19 Å, 1 O–Y from 4.90 to 3.35 Å, 1 O–Y from 4.02 to 3.51 Å, 1 O–Si from 4.04 to 3.29 Å, 1 O–O from 4.87 to 3.23 Å and 2 more, which may include new bonds.", "The crystal's gap in r²SCAN is 6.00 eV, and the vacancy leaves 2.0 electrons in it, about 1.9 eV above the valence band, and 2.0 empty states in it, about 5.2 eV above the valence band. Further filled levels lie up to about 0.2 eV above the valence band.", "A learned potential (PET-OMat) gave DFT its first guess. It also pushed the atoms around this vacancy to look for other minima, and the lowest that it reached in that way led DFT to the form that counts. Such a search can miss a still lower one. Six further starting structures for DFT, on one of the sites, had a new bond or two between the vacancy's anions. Those gave no clearly lower form. Also relaxed: Si2 from its first guess, 0.30 eV higher (its largest move is O's 0.76 Å, its shortest new contact is O–O at 1.31 Å and its highest filled level lies about 0.9 eV above the valence band); Si2 from the undistorted crystal, 1.24 eV higher (its largest move is O's 0.94 Å, its shortest new contact is O–O at 1.45 Å and its highest filled level lies about 1.7 eV above the valence band); Si2 from a starting structure with bonded anions, 2.50 eV higher (its largest move is O's 1.37 Å, its shortest new contact is O–O at 1.45 Å and its highest filled level lies about 2.2 eV above the valence band); Si2 from a starting structure with bonded anions, 3.09 eV higher. A further site was relaxed only with that potential, which puts Si1 higher, though it can misrank them.", "The remaining notes are on the crystal's structure and ground state.", "The crystal lies 6 meV per atom above another structure of this formula, a measured one (COD 2013549) in space group C2/m."]}, "run_times": {"this_property": ["The learned potential PET-OMat, relaxations of a supercell with a vacancy (87 atoms, 2 defect positions): 1.7 min on 16 vCPUs (Intel Xeon).", "r²SCAN relaxation in a fixed cell, 12 runs (9 k-points): from 45 s (88 atoms, 6 steps) to 2.2 min (87 atoms, spin-polarised, 8 steps) on 16 vCPUs (AMD EPYC), summing to 14 min.", "r²SCAN single point, 18 runs (87 atoms): from 29 s (9 k-points) to 67 s (9 k-points, spin-polarised) on 16 vCPUs (AMD EPYC), summing to 15 min.", "r²SCAN single point, 2 runs (22 atoms): 13 s (36 k-points) and 17 s (72 k-points) on 4 vCPUs (AMD EPYC).", "r²SCAN single point, 2 runs (87 atoms, 9 k-points, spin-polarised): 2.8 to 3.2 min each on 16 vCPUs (AMD EPYC).", "Together these used 10 vCPU-hours.", "Its runs, timed or not, include those on the perfect crystal, but not any shared ones behind its element's energy."]}}